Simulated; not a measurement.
{"formula": "Na2SrP4O12", "space_group": "P4/nbm", "property": "dielectric response", "method": {"name": "r²SCAN perturbation theory, at 0 K", "program": "dft", "known_error": "In our tests against measurements, in r²SCAN, electronic permittivities of main-group and closed-shell compounds were typically 4% too high (65 crystals), and static ones under 20 were 4% off (85, mostly measured at room temperature)."}, "notes": ["The indices and the reflectance, at normal incidence, hold well below the gap and above the vibrations, and the polarisability is by Clausius and Mossotti's relation. A single permittivity is a mean over directions, and the single index and the reflectance follow from the mean electronic permittivity. The principal indices are listed lowest first, and the birefringence is their spread.", "Tensors have x along a and y in the plane of a and b, and a Born tensor is that of the atom at its site's listed position, with a row for each direction of the field. An element's sites are numbered in the structure's order.", "The listed frequencies are harmonic, at Γ and transverse, with each degenerate set given once. Stability away from Γ wasn't calculated.", "The remaining notes are on the crystal's structure and ground state.", "The gap in r²SCAN is typically 20 to 30% too narrow, by our tests."], "values": {"static_permittivity": 6.72, "electronic_permittivity": 2.46, "ionic_permittivity": 4.26, "refractive_index": 1.57, "principal_refractive_indices": [1.538, 1.582, 1.582], "birefringence": 0.044, "reflectance_below_the_gap": 0.049, "electronic_polarisability_Å3_per_formula_unit": 18.9, "static_permittivity_tensor": [[7.0, 0, 0], [0, 7.0, 0], [0, 0, 6.17]], "electronic_permittivity_tensor": [[2.5, 0, 0], [0, 2.5, 0], [0, 0, 2.37]], "born_charges_e": [{"site": "Na", "mean": 1.15, "tensor": [[1.09, -0.06, -0.05], [-0.06, 1.09, 0.05], [-0.02, 0.02, 1.27]]}, {"site": "Sr", "mean": 2.67, "tensor": [[2.64, 0, 0], [0, 2.64, 0], [0, 0, 2.74]]}, {"site": "P", "mean": 3.42, "tensor": [[3.82, 0, 0], [0, 3.6, 0.26], [0, -0.43, 2.82]]}, {"site": "O1", "mean": -1.69, "tensor": [[-2.05, -1.03, -0.07], [-1.03, -2.05, 0.07], [0.03, -0.03, -0.99]]}, {"site": "O2", "mean": -1.48, "tensor": [[-1.59, 0.19, 0.56], [0.12, -1.28, -0.21], [0.44, -0.28, -1.58]]}], "infrared_active_frequencies_cm-1": [68, 78, 111, 128, 151, 159, 198, 206, 228, 248, 250, 327, 331, 354, 383, 501, 564, 593, 696, 781, 954, 1118, 1262, 1274], "permittivity_that_each_adds": [0.15, 0.33, 0.69, 0.37, 0.01, 0.77, 0.1, 0.35, 0.13, 0.08, 0.09, 0.02, 0.0, 0.1, 0.01, 0.51, 0.0, 0.0, 0.05, 0.03, 0.31, 0.06, 0.02, 0.09], "other_optical_frequencies_cm-1": [40, 102, 105, 120, 122, 124, 132, 132, 164, 164, 168, 187, 199, 210, 212, 215, 220, 233, 237, 245, 302, 316, 339, 339, 342, 355, 359, 370, 409, 412, 441, 451, 461, 466, 467, 531, 534, 561, 562, 565, 607, 655, 662, 706, 789, 853, 854, 975, 978, 1013, 1078, 1113, 1142, 1172, 1173, 1249, 1256, 1273, 1273], "highest_polar_longitudinal_frequency_cm-1": 1349}, "structure": {"origin_choice": 2, "cell": {"a": 9.846, "c": 4.996}, "sites": [["Na", "4e", 0, 0, 0], ["Sr", "2a", 0.25, 0.25, 0], ["P", "8l", 0.5374, 0.25, 0.5], ["O", "8m", 0.1402, 0.8598, 0.3686], ["O", "16n", 0.0368, 0.1879, 0.272]], "relaxed_in": "r²SCAN", "starting_structure": "a measured one from the Crystallography Open Database"}, "ground_state": {"method": "r²SCAN", "program": "dft", "energy_above_hull_meV_per_atom": 0, "magnetic_order": "none"}, "notes_on_the_results": {"notes": ["Of the 4.26 that the ions add to the mean permittivity, 0.77 comes from the vibration at 159 cm⁻¹ (kinetic energy 54% Sr, 23% Na and 15% O), 0.69 from that at 111 cm⁻¹ (49% O, 35% Na and 14% P) and 0.51 from that at 501 cm⁻¹ (65% O and 34% P). The lowest vibration that adds 0.1 or more is at 68 cm⁻¹ (69% Na and 19% O), and adds 0.15. The polar vibrations' mean frequency, weighted by what each adds and taken over inverse squares, is 140 cm⁻¹.", "The lowest optical vibration's kinetic energy is 66% O, 21% P and 13% Sr, and the highest one's 53% O and 47% P.", "The structure's symmetry forbids piezoelectricity."]}, "run_times": {"this_property": ["r²SCAN DFPT Γ-point phonons, permittivity and Born charges with their ground state (38 atoms, 24 k-points, further k-points of its own for the field's response): 77 s on 16 vCPUs (AMD EPYC)."]}}